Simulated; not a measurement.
{"formula": "Cu3O2(PO4)", "space_group": "Cmc2_1", "property": "electric field gradients and quadrupole couplings", "method": {"name": "r²SCAN", "program": "dft", "known_error": "In our tests on 74 crystals, none a known magnet or with a U, 83 quadrupole couplings lay typically 10% from the measured ones, but small ones can be far off, and in four salts with nearly degenerate d orbitals Fe's Mössbauer splittings were mostly 1.6 to 3 times too large."}, "notes": ["The gradients are for atoms at rest. Vzz is the tensor's principal value of largest size. A coupling is the size of eQVzz/h, for the isotope's tabulated quadrupole moment Q (Stone, IAEA, INDC(NDS)-0833, 2021). A site's number counts its element's sites in the structure's order.", "The gradients are those of the magnetic state, whose order, uneven filling of the orbitals or slight distortion can give a site a gradient or an asymmetry that the structure's symmetry forbids. Where it makes a site's atoms differ, the largest is given. An NQR line leaves out the hyperfine field of that order, which would split it.", "The remaining notes are on the crystal's structure and ground state.", "r²SCAN can choose the wrong magnetic order, or give one to a crystal that really has none."], "caution": "The crystal's structure or ground state is in some doubt; see the notes after the results.", "structure": {"cell": {"a": 7.934, "b": 11.407, "c": 5.094}, "sites": [["Cu", "4a", 0, 0.012, 0], ["Cu", "8b", 0.1871, 0.3755, 0.1061], ["P", "4a", 0, 0.3013, 0.5557], ["O", "4a", 0, 0.3293, 0.8549], ["O", "4a", 0, 0.4138, 0.3742], ["O", "8b", 0.1594, 0.2364, 0.4715], ["O", "8b", 0.1604, 0.0139, 0.7471]], "relaxed_in": "r²SCAN", "starting_structure": "a calculated one from the Alexandria database"}, "values": {"sites": {"Cu1": {"Vzz_1e21_V_per_m2": -9.88, "asymmetry": 0.04, "Vzz_axis": "at 85° to its shortest bond (to O)", "isotope": "63Cu", "quadrupole_coupling_size_MHz": 52.5, "highest_NQR_line_MHz": 26.3}, "Cu2": {"Vzz_1e21_V_per_m2": -15.6, "asymmetry": 0.11, "Vzz_axis": "at 76° to its shortest bond (to O)", "isotope": "63Cu", "quadrupole_coupling_size_MHz": 82.9, "highest_NQR_line_MHz": 41.5}, "P": {"Vzz_1e21_V_per_m2": -1.41, "asymmetry": 0.33}, "O1": {"Vzz_1e21_V_per_m2": 10.3, "asymmetry": 0.57, "isotope": "17O", "quadrupole_coupling_size_MHz": 6.36, "highest_NQR_line_MHz": 1.81}, "O2": {"Vzz_1e21_V_per_m2": 7.84, "asymmetry": 0.32, "isotope": "17O", "quadrupole_coupling_size_MHz": 4.85, "highest_NQR_line_MHz": 1.43}, "O3": {"Vzz_1e21_V_per_m2": 9.61, "asymmetry": 0.51, "isotope": "17O", "quadrupole_coupling_size_MHz": 5.95, "highest_NQR_line_MHz": 1.71}, "O4": {"Vzz_1e21_V_per_m2": -8.92, "asymmetry": 0.4, "isotope": "17O", "quadrupole_coupling_size_MHz": 5.52, "highest_NQR_line_MHz": 1.61}}}, "ground_state": {"method": "r²SCAN", "program": "dft", "energy_above_hull_meV_per_atom": 72, "magnetic_order": "antiferromagnetic"}, "notes_on_the_results": {"notes": ["By Löwdin's projections, Cu1's d orbitals hold 9.15 electrons, and dxy + dx²−y² − (dxz + dyz)/2 − dz² is −0.68, with z along the axis of Vzz; Cu2's d orbitals hold 9.25 electrons, and dxy + dx²−y² − (dxz + dyz)/2 − dz² is −0.61, with z along the axis of Vzz. These counts move charge from anions to cations, so they compare only between sites with like neighbours, and to about 0.03 electron. A positive imbalance makes Vzz more positive, but uneven p orbitals, which aren't counted, often outweigh it.", "The remaining notes are on the crystal's structure and ground state.", "Without a U, the gap in r²SCAN of a compound with moments on an open d shell can be several times too narrow."]}, "run_times": {"this_property": ["r²SCAN single point with electric field gradients (40 atoms, 96 k-points, spin-polarised): 47 s on 16 vCPUs (AMD EPYC).", "r²SCAN single point (40 atoms, 96 k-points, spin-polarised): 71 s on 16 vCPUs (AMD EPYC).", "Together these used 31 vCPU-minutes."]}}